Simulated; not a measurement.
{"formula": "Sm(SeO3)Cl", "space_group": "Pnma", "property": "point defect", "of": {"defect": "Sm vacancy"}, "method": {"name": "r²SCAN supercell at one k-point, searched from several starting structures in PBEsol, corrected for its size, and set against HSE06's band edges", "program": "VASP 6.6.1, with our DFT code for the band edges and the permittivity, and pydefect 0.10.1 for the correction"}, "notes": ["Charges from +3 to −3 were calculated, in a supercell of 48 atoms whose images lie 10.2 Å apart. There, at one mean-value k-point, away from Γ, VASP relaxed 54 defect structures with PBEsol, and then, with r²SCAN, the best at each charge that the defect held. A relaxation stops, often at its first step in the second functional, once it is predicted to gain under 4 meV more in the first or 8 meV in the second, and that gain is counted. One that runs out of steps may have up to 50 meV left. The size correction (after Kumagai and Oba) uses a static permittivity of 7.7 to 9.0 by axis.", "Only the nearest neighbours are listed, so longer bonds may be left out.", "The remaining notes are on the crystal's structure and ground state.", "Sm is calculated as trivalent, with its 4f electrons held in the core, so their moment and levels are left out. Its PAW file is pslibrary's, regenerated with an added f projector that was set by agreement with VASP.", "Sm's empty 4f level may really lie below the conduction band, and narrow the gap.", "The gap in r²SCAN is usually too narrow, unless a real 4f level lies inside it."], "caution": "Some of these results are doubtful; see the notes after them.", "values": {"stable_charges": null, "transition_levels": null, "formation_energy_with_fermi_level_at_valence_band_top_eV": null, "formation_energy_with_fermi_level_in_mid_gap_eV": null}, "structure": {"cell": {"a": 7.38, "b": 7.104, "c": 8.974}, "sites": [["Sm", "4c", 0.1087, 0.25, 0.0382], ["Se", "4c", 0.213, 0.25, 0.6308], ["Cl", "4c", 0.4438, 0.25, 0.1823], ["O", "4c", 0.2519, 0.25, 0.8145], ["O", "8d", 0.143, 0.5754, 0.0688]], "relaxed_in": "r²SCAN", "starting_structure": "a calculated one from the Materials Project"}, "ground_state": {"method": "r²SCAN", "program": "our DFT code", "energy_above_hull_meV_per_atom": 0, "magnetic_order_without_4f_moments": "none"}, "notes_on_the_results": {"notes": ["The band edges are HSE06's, by our DFT code, 6.0 eV apart. Aligned by the mean electrostatic potential, HSE06's valence-band top lies 0.59 eV below r²SCAN's, and its conduction-band bottom 0.44 eV above r²SCAN's, whose gap is 5.01 eV with the supercell's settings. The 4f electrons of Sm are held in the core, so any band edge, level or trapping that they would bring is left out. Unless it is said below, a deep level stays put while those edges move, so its depth changes by that edge's shift.", "The defect's levels aren't settled, since at a charge of +3 the whole cell rearranged. Started from the same rearrangement, the perfect supercell gains nothing that matters in PBEsol, so the rearrangement is the defect's own, and reaches too far for this cell.", "The study goes on without counting those runs of the defect, so none of the numbers below is settled. As the Fermi level rises through the gap, the defect's charge goes from 0 to −1, then −2, then −3. (0/−1) isn't settled: at a charge of 0, its hole might trap itself in so polar a crystal, and no distortion that would trap it was calculated. (−1/−2) isn't settled: it comes out 1.71 eV above the valence-band top and 4.33 eV below the conduction-band bottom, but would move towards the trapped hole's level by as much as that one is too deep. The crossing (−1/−3) doesn't depend on that, and lies 2.30 eV above the valence-band top. (−2/−3) lies 2.89 eV above the valence-band top and 3.16 eV below the conduction-band bottom: its hole traps itself on and around one Se (one with 3 O neighbours). That comes from the closed shell's own orbital, counted from the band edge, which avoids the self-interaction that spreads such a carrier. This level moves with that edge, so HSE06's shift is no part of its depth. In our tests a carrier that spreads this far over its neighbours came out 0.2 to 0.3 eV too deep in a cell of the usual size. It isn't known whether the defect can turn positive.", "At a charge of −3, its 5 nearest O (at first 2.27 to 2.43 Å away) move by up to 0.3 Å outwards. At a charge of −1, one Cl atom nearby moves 2.9 Å, into the empty site, and then has 1 O at 1.98 Å and 1 Cl at 2.24 Å. At a charge of −2 the defect has the trapped hole. 29% of its orbital is on one Se, with 63% in all on three O nearby. The Se's 3 bonds to O, of 1.70 Å, shorten by 0.05 Å. The Se moves 0.20 Å relative to those neighbours.", "Formation energy, not settled: 3.55 eV with the Fermi level in mid-gap (7.77 eV or less at the valence-band top and −5.51 eV at the conduction-band bottom), with a chemical potential, counted from the element at 0 K, of −7.66 eV for Sm, in equilibrium with elemental Se, solid Sm₃O₂(SeO₃)₂Cl from OQMD and solid Sm₂O(SeO₃)₂ from OQMD. By these energies the crystal can't form from Cl₂ and O₂ at 1000 K and 1 bar (−1.20 eV for Cl and −1.10 eV for O), so the growth that needs the least of those gases is taken, whether or not it is the best. Where the energy is below zero, the defect would form until it had moved the Fermi level. The competing phases have Sm only as trivalent, so a real phase with another valence could raise the defect's least cost.", "At a charge of −2 the defect can capture an electron from the conduction-band bottom, which frees 3.16 eV. Its luminescence isn't settled, since its levels aren't, so these numbers are only for information. The atoms then move, by 3.8 amu^½ Å in mass-weighted distance, and give 1.18 eV to phonons, so the emission peaks at 1.98 eV. Of that relaxation, 0.36 eV is the correction for the cell's size, mostly for the ions' polarisation beyond it. The motion and its forces are only those within the cell. By the forces that set off that motion, the phonons' mean energy is 70 meV, and so the Huang–Rhys factor is 17. That makes the band 0.67 eV wide at half its height in the cold, and 0.72 eV at 300 K. The two states' parabolas cross 0.83 eV up, which is the classical barrier to capture without light. Any error in HSE06's gap passes into these energies.", "At a charge of +3 and +1 at least one starting structure didn't settle, or rearranged the whole cell, and is left out. At a charge of −1 or above, the vacancy's holes can bond the anions around it in many ways. So further starting structures brought those anions together, or moved one towards the empty site. The most promising new structures, if any, were also relaxed in r²SCAN, and count where it finds them clearly lower. A still lower one isn't ruled out.", "These further numbers aren't settled. A state at a charge of +3 isn't counted, since the whole cell rearranged. States at a charge of +2, +1 and 0 aren't counted, since this method can't put a further, loosely held hole on the same footing as the trapped first one. If they are counted, then by r²SCAN's own states, at +3, +2, +1, 0, −1, −2 and −3, without the trapped one, (+3/+2) lies 0.40 eV above the valence-band top, (+2/+1) lies 0.57 eV above the valence-band top, the metastable (0/−1) lies 1.30 eV above the valence-band top and (+1/−1) lies 1.49 eV above the valence-band top."], "on_the_method": {"known_error": "This sort of defect wasn't checked systematically, but donors' levels deeper than 0.1 eV were 0.4 eV from measured ones on average, and anion vacancies' 0.6 eV; formation energies were 0.5 eV off for Schottky and Frenkel pairs, nearly all in halides, and a like calculation of neutral oxygen vacancies was 0.8 eV off."}}, "run_times": {"this_property": ["Our DFT code, r²SCAN single point (24 atoms, 24 k-points): 25 s on 4 vCPUs (Intel Xeon).", "Our DFT code, HSE06 single point with band energies (24 atoms, 3×3×3 k-mesh, bands at 3 k-points): 4.9 min on 16 vCPUs (Intel Xeon).", "Our DFT code, r²SCAN single point with band energies (24 atoms, 54 k-points, bands at 4 k-points): 47 s on 4 vCPUs (Intel Xeon).", "Our DFT code, r²SCAN DFPT Γ-point phonons, permittivity and Born charges with their ground state (24 atoms, 24 k-points, 32-point k-mesh for the field's response in a reduced basis): 9.6 min on 16 vCPUs (AMD EPYC).", "pydefect, finite-size charge corrections, 72 runs: 2 to 4 s each on 4 vCPUs, summing to 3.5 min.", "Its runs, timed or not, include those on the perfect crystal, and any on an element, but not those behind its hull of competing phases."]}}